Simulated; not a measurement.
{"formula": "CdIn2Te4", "space_group": "I-42m", "property": "electric field gradients and quadrupole couplings", "method": {"name": "r²SCAN+rVV10", "program": "dft", "known_error": "In our tests on 74 crystals, 83 quadrupole couplings of various elements lay typically 10% from the measured ones, and within 25% four times in five, though small ones can be far off."}, "notes": ["The gradients are for atoms at rest. Vzz is the tensor's principal value of largest size. A coupling is the size of eQVzz/h, for the isotope's tabulated quadrupole moment Q (Stone, IAEA, INDC(NDS)-0833, 2021).", "Spin–orbit coupling is left out, which can move the gradients at and beside In and Te. In our tests it moved some heavy elements' by next to nothing, and Bi's in Bi₂Se₃ by over half.", "The remaining notes are on the crystal's structure and ground state.", "Without spin–orbit coupling, a narrow gap in r²SCAN+rVV10 of a compound of Sb, Te, Hg or Tl can be too wide as well as too narrow.", "With spin–orbit coupling a gap in r²SCAN+rVV10 is usually too narrow, so it needn't be nearer the real one than the gap without."], "structure": {"cell": {"a": 6.234, "c": 12.651}, "sites": [["Cd", "2a", 0, 0, 0], ["In", "4d", 0, 0.5, 0.25], ["Te", "8i", 0.2228, 0.2228, 0.3866]], "relaxed_in": "r²SCAN+rVV10", "starting_structure": "a calculated one from the Alexandria database"}, "values": {"sites": {"Cd": {"Vzz_1e21_V_per_m2": 1.15, "asymmetry": 0.0}, "In": {"Vzz_1e21_V_per_m2": -0.8, "asymmetry": 0.0, "Vzz_axis": "along c", "isotope": "115In", "quadrupole_coupling_size_MHz": 15.0, "highest_NQR_line_MHz": 2.5}, "Te": {"Vzz_1e21_V_per_m2": -25.9, "asymmetry": 0.5}}}, "ground_state": {"method": "r²SCAN+rVV10", "program": "dft", "energy_above_hull_meV_per_atom": 0, "magnetic_order": "none"}, "notes_on_the_results": {"notes": ["By Löwdin's projections, In's p orbital along the axis of Vzz holds 0.59 electrons, and the two across it 0.58 each on average. These counts move charge from anions to cations, so they compare only between sites with like neighbours, and to about 0.03 electron. In our tests an imbalance of under 0.2 electron followed the gradient poorly."]}, "run_times": {"this_property": ["r²SCAN+rVV10 single point with electric field gradients (7 atoms, 147 k-points): 26 s on 4 vCPUs (Intel Xeon).", "r²SCAN+rVV10 single point (7 atoms, 147 k-points): 46 s on 4 vCPUs (Intel Xeon).", "Together these used 4.8 vCPU-minutes."]}}